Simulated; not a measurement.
{"formula": "ScInS2", "space_group": "R-3m", "property": "point defect", "of": {"defect": "S on In's site"}, "method": {"name": "HSE06 supercell at one k-point, with the atoms held where r²SCAN left them after a search in PBEsol, and corrected for its size", "program": "VASP 6.6.1, with our DFT code for the band gap and the permittivities, and pydefect 0.10.1 for the correction"}, "notes": ["Charges from +3 to +1 were calculated, in a supercell of 48 atoms whose images lie 10.8 Å apart. There, at one mean-value k-point, away from Γ, VASP relaxed eleven defect structures with PBEsol, and then, with r²SCAN, the best at each charge that the defect held. A relaxation stops, often at its first step in the second functional, once it is predicted to gain under 4 meV more in the first or 8 meV in the second, and that gain is counted. One that runs out of steps may have up to 50 meV left. The size correction (after Kumagai and Oba) uses a static permittivity of 44 to 119 by axis.", "VASP then ran HSE06 on one of the defect's structures and on the perfect cell, with the atoms held. Those are the states that were stable in r²SCAN or might become so, and the hybrid hasn't tested any other charge. The valence-band top is the perfect cell's highest level, moved by r²SCAN's step from its k-point to the true top, and the gap of 0.8 eV is HSE06's by our DFT code.", "Only the nearest neighbours are listed, so longer bonds may be left out."], "caution": "Some of these results are doubtful; see the notes after them.", "values": {"host_band_gap_eV": 0.83, "stable_charges": [1, 0], "further_charges_may_be_stable": true, "transition_levels": [{"charges": "+1/0", "above_valence_band_eV": null, "below_conduction_band_eV": null}]}, "structure": {"cell": {"a": 3.753, "c": 22.289}, "sites": [["Sc", "3a", 0, 0, 0], ["In", "3b", 0, 0, 0.5], ["S", "6c", 0, 0, 0.2691]], "relaxed_in": "r²SCAN", "starting_structure": "a calculated one from the Alexandria database"}, "ground_state": {"method": "r²SCAN", "program": "our DFT code", "energy_above_hull_meV_per_atom": 49, "magnetic_order": "none"}, "notes_on_the_results": {"notes": ["As the Fermi level rises through the gap, the defect's charge goes from +1 to 0. (+1/0) isn't settled: at a charge of 0, not every starting structure settled in the search for a distortion that traps its electron. It isn't known whether the defect can turn negative.", "Counting from the valence-band top, the study from r²SCAN's energies, in the same gap, has (+1/0) not settled.", "At a charge of +1, it has 2 S at 2.08 to 3.03 Å and 3 In at 2.48 to 3.14 Å, where In had 6 S at 3.15 Å and 6 In at 3.75 Å (of which 3 In are now 4.52 to 5.42 Å away and 4 S are now 3.69 to 4.87 Å away), and lies 1.8 Å off the site.", "The remaining notes are on the crystal's structure and ground state.", "Another structure of this formula, one built by analogy with a form of TlScS₂, in space group P6_3/mmc, lies 7 meV per atom below the crystal.", "At its size, the gap in r²SCAN is typically 20 to 40% too narrow, by our tests, and can be under half the real one."], "on_the_method": {"known_error": "This sort of defect wasn't checked systematically, but donors' levels deeper than 0.1 eV were 0.3 eV from measured ones on average, and anion vacancies' 0.5 eV."}}, "run_times": {"this_property": ["Our DFT code, r²SCAN single point, 2 runs (4 atoms): 4 s (100 k-points) and 4 s (400 k-points) on 4 vCPUs (Intel Xeon).", "Our DFT code, HSE06 single point with band energies (4 atoms, 196 k-points, bands at 2 k-points): 23 s on 16 vCPUs (Intel Xeon).", "Our DFT code, r²SCAN single point with band energies (4 atoms, 256 k-points, bands at 4 k-points): 4 s on 4 vCPUs (Intel Xeon).", "Our DFT code, r²SCAN DFPT Γ-point phonons, permittivity and Born charges with their ground state (4 atoms, 196 k-points, further k-points of its own for the field's response): 45 s on 4 vCPUs (Intel Xeon).", "Our DFT code, r²SCAN DFPT Γ-point phonons with their ground state (4 atoms, 722 k-points): 26 s on 16 vCPUs (Intel Xeon).", "pydefect, finite-size charge corrections, 15 runs: 2 to 3 s each on 4 vCPUs, summing to 37 s.", "Its runs, timed or not, include those on the perfect crystal, and the semilocal search for the defect's structures."]}}